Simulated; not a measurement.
{"material": "amorphous SiO₂/largely crystalline HfO₂ with an oxide layer of 50% Be and 50% Nb", "family": "dipole layers between amorphous silica and largely crystalline hafnia", "design": {"dopant": "Nb", "codopant": "Be", "share": 50}, "added_cations_1e14_per_cm2": {"Be": 3.63, "Nb": 3.63}, "method": "Learned potentials made this structure. NEP89 quenched the two films, and PET-MAD relaxed them, and then, with every mass set to 25 u, melted the middle of the stack at 5000 K, held it at 3200 K for 4.5 ps, cooled it to 1400 K in 9 ps and then to 100 K, and relaxed it. r²SCAN at 500 eV (PAW, Γ point, dipole correction) then relaxed it for up to 12 steps, towards 0.12 eV/Å. Atoms tagged 0 stayed where the potentials put them, and those tagged 2 moved as one body. The undoped stacks' and crystalline oxides' values were calculated beforehand in the DFT code, with the same PAW files. A threshold shift is the vacuum step of a blank, which is the same stack with a layer of HfO₂, less this stack's.", "check_against_measurements": "This method missed its check: for six elements, differences between mean shifts were 0.32 V off, where 0.25 was allowed and predicting no change gives 0.44. That supports a large change's direction, and not its size. The other quantities are unchecked. No measured shift was compared for Be. No measured shift was compared for Nb.", "limits": "There is no silicon channel, gate metal or fixed charge, and the layer was put at the interface by hand. The potentials have no explicit long-range electrostatics. PET-MAD's energies favour large dipoles more than r²SCAN's do, so it probably exaggerates differences between layers. The slab's free faces can set its gap. The melt's height is fixed by an assumed volume for each oxide, which the added thickness mostly repeats.", "note": "This is one small glass. Its step scatters from glass to glass by 0.6 to 1.2 V, depending on the layer, so only the mean of many is a prediction. A state's shares are as the DFT code divides it among the atoms, and another division would give other shares.", "zero_of_the_shifts": "The blank only adds HfO₂ to HfO₂, which should shift nothing, yet its vacuum step lies 0.26 ± 0.05 V from that of the stack with no layer, for an unknown cause. So the zero of these shifts is unsure by about that much, and those from the blank were mostly more negative than the measured ones. This layer's mean shift is negative from the blank and positive from the stack with no layer, so the calculation doesn't show which way it moves a threshold.", "threshold_shift_of_all_cells_V": {"mean": -0.103, "standard_error": 0.074, "cells": 126, "mean_from_the_stack_with_no_layer": 0.166}, "r2SCAN": {"vacuum_step_hafnia_less_silica_eV": -0.813, "slab_gap_eV": 3.472, "highest_filled_state_shares": {"O": 0.95, "Si": 0.0, "Hf": 0.04, "Be": 0.0, "Nb": 0.0}, "lowest_empty_state_shares": {"O": 0.31, "Si": 0.0, "Hf": 0.08, "Be": 0.01, "Nb": 0.6}, "threshold_shift_V": -0.772, "largest_force_left_eV_per_angstrom": 0.092, "dopants": {"Be": {"effective_coordination_number": 3.18, "oxygen_bond_angstrom": 1.59, "share_of_its_oxygens_on_Si": 0.27, "share_of_its_oxygens_on_Hf": 0.64}, "Nb": {"effective_coordination_number": 4.29, "oxygen_bond_angstrom": 1.899, "share_of_its_oxygens_on_Si": 0.11, "share_of_its_oxygens_on_Hf": 0.78}}, "Si_O_Si_bridges": 45, "oxygens_on_one_Si": 6, "O_O_bonds": 0}, "structure_from_the_learned_potentials": {"cell_angstrom": [10.5, 10.5, 29.0], "elements": "O O Si O O O O Si O O O Si O O O Si O Si Si O O O O O O O Si O Si Si O O O Si O O Si O Si O Si O O O O Si O O Si O Si O O O O Si O O Si O O Si Si O O Si Si O Si Si O O O Hf O Hf O Hf Hf Hf Hf Hf O O O O O Hf O O O O O O O Hf O Hf O Hf O Hf O O Hf O Hf O Hf O O O Hf O O O O Hf O O O O O Hf O Hf Hf O O O Hf O Hf O O O O Hf O Hf O O O O O O Be O O Nb Nb O O Be O O O O O O Be Nb Nb O O Be", "tags": "0111011001111001111101001101100101010000011001100000110001111011000011011112221212222212111212112221222111221211112221221212112112111111222221211111111111111111111111", "positions_angstrom": [[8.967, 6.445, 8.407], [8.163, 8.325, 13.357], [1.264, 3.366, 12.103], [5.097, 6.762, 9.95], [9.405, 0.626, 8.293], [6.08, 7.199, 12.408], [9.149, 4.809, 10.439], [9.169, 3.607, 6.538], [5.308, 5.463, 5.58], [5.023, 3.105, 13.553], [4.049, 7.816, 16.223], [7.681, 7.224, 12.202], [3.648, 7.779, 11.861], [7.286, 8.563, 8.171], [1.901, 3.538, 7.82], [0.83, 0.264, 12.167], [8.538, 0.526, 10.793], [2.011, 4.332, 9.213], [9.618, 10.446, 9.74], [2.877, 9.428, 9.904], [4.008, 9.13, 7.66], [3.585, 4.743, 9.379], [6.119, 5.39, 8.012], [0.86, 5.498, 9.08], [4.543, 10.381, 11.641], [7.667, 0.691, 13.243], [3.455, 10.267, 8.655], [4.574, 5.151, 11.927], [3.322, 9.312, 11.456], [6.698, 5.622, 6.46], [3.082, 10.198, 5.498], [0.476, 0.195, 10.586], [2.336, 0.606, 7.832], [7.722, 1.479, 11.842], [7.866, 4.524, 6.113], [1.077, 1.819, 12.522], [9.377, 0.523, 6.666], [7.292, 7.122, 6.104], [1.704, 3.716, 6.218], [3.676, 7.601, 5.364], [1.979, 0.696, 6.237], [2.108, 9.812, 12.375], [2.56, 3.912, 12.887], [3.804, 6.419, 7.544], [4.608, 0.813, 9.178], [4.894, 3.32, 15.164], [4.003, 2.523, 11.219], [8.884, 2.026, 6.214], [8.414, 7.812, 9.081], [9.402, 3.874, 8.123], [4.685, 5.792, 8.735], [0.396, 0.261, 6.089], [1.506, 3.47, 10.492], [10.498, 4.252, 12.585], [2.661, 4.949, 5.655], [9.754, 5.168, 9.028], [0.123, 4.007, 5.856], [8.277, 2.994, 12.107], [4.081, 3.68, 12.37], [4.345, 4.809, 15.397], [7.928, 7.532, 10.63], [7.172, 8.71, 6.537], [9.001, 4.432, 11.982], [2.254, 10.342, 15.015], [8.358, 9.813, 6.168], [4.127, 9.036, 6.043], [3.829, 6.07, 5.961], [2.122, 2.226, 5.661], [4.82, 6.698, 11.552], [4.868, 1.22, 10.756], [5.762, 9.239, 5.871], [9.609, 8.866, 9.368], [8.937, 6.483, 15.034], [7.22, 0.897, 15.883], [0.472, 1.367, 16.536], [3.864, 9.438, 22.101], [0.362, 5.557, 23.581], [2.111, 1.602, 23.204], [3.644, 8.493, 18.376], [7.36, 4.194, 22.111], [5.543, 5.911, 19.404], [2.112, 6.854, 23.209], [9.102, 5.605, 21.629], [7.364, 8.002, 23.636], [9.1, 0.354, 21.618], [0.362, 8.0, 23.632], [3.906, 9.999, 19.935], [0.362, 4.191, 22.106], [7.294, 9.614, 19.919], [0.513, 4.394, 19.923], [3.961, 5.611, 18.043], [5.615, 8.324, 21.82], [1.539, 4.844, 17.573], [2.111, 5.604, 21.626], [0.399, 6.943, 19.794], [0.397, 8.424, 18.392], [7.359, 2.749, 23.633], [7.361, 9.44, 22.101], [9.108, 3.078, 21.817], [9.246, 5.699, 19.548], [9.111, 8.324, 21.817], [0.361, 9.439, 22.102], [7.356, 0.307, 23.575], [6.367, 4.862, 17.758], [7.619, 8.356, 18.048], [0.311, 9.742, 20.046], [9.108, 1.604, 23.203], [5.61, 3.078, 21.82], [1.909, 0.668, 19.568], [5.613, 5.606, 21.627], [5.267, 2.399, 18.687], [3.861, 4.313, 20.008], [0.408, 3.169, 17.827], [6.252, 2.753, 15.848], [3.863, 0.304, 23.574], [2.113, 3.075, 21.814], [0.362, 2.748, 23.626], [8.986, 0.512, 19.536], [5.609, 0.355, 21.616], [3.862, 7.999, 23.631], [7.227, 4.398, 20.011], [2.112, 8.325, 21.817], [9.081, 4.097, 18.311], [5.613, 6.853, 23.214], [8.791, 10.292, 15.252], [3.074, 6.003, 16.322], [5.61, 1.6, 23.204], [7.403, 1.722, 19.707], [2.532, 2.35, 18.685], [0.354, 0.307, 23.574], [5.74, 0.474, 19.305], [5.417, 0.135, 15.043], [2.219, 5.725, 19.451], [9.218, 9.584, 18.117], [1.957, 9.77, 18.167], [7.525, 6.885, 19.454], [7.359, 5.558, 23.591], [9.111, 6.855, 23.213], [3.859, 2.747, 23.633], [3.862, 4.191, 22.108], [2.109, 0.352, 21.621], [3.797, 7.168, 19.935], [3.862, 5.557, 23.583], [7.022, 7.95, 16.044], [8.235, 5.728, 12.585], [1.356, 6.27, 15.257], [3.877, 3.082, 19.014], [0.102, 1.678, 19.271], [3.692, 2.306, 15.725], [10.26, 5.817, 16.058], [7.175, 3.305, 18.303], [6.358, 1.695, 11.022], [5.607, 7.834, 18.137], [7.991, 7.661, 14.845], [4.299, 10.439, 17.566], [0.356, 8.816, 16.267], [2.068, 7.275, 17.914], [9.465, 6.89, 17.686], [10.288, 10.249, 13.331], [8.223, 1.986, 17.272], [8.643, 9.993, 13.609], [0.314, 10.404, 15.441], [3.82, 0.446, 15.841], [6.767, 10.337, 17.559], [10.185, 3.999, 16.005], [5.558, 7.782, 16.493]]}, "structure_after_r2SCAN": {"cell_angstrom": [10.5, 10.5, 29.0], "elements": "O O Si O O O O Si O O O Si O O O Si O Si Si O O O O O O O Si O Si Si O O O Si O O Si O Si O Si O O O O Si O O Si O Si O O O O Si O O Si O O Si Si O O Si Si O Si Si O O O Hf O Hf O Hf Hf Hf Hf Hf O O O O O Hf O O O O O O O Hf O Hf O Hf O Hf O O Hf O Hf O Hf O O O Hf O O O O Hf O O O O O Hf O Hf Hf O O O Hf O Hf O O O O Hf O Hf O O O O O O Be O O Nb Nb O O Be O O O O O O Be Nb Nb O O Be", "tags": "0111011001111001111101001101100101010000011001100000110001111011000011011112221212222212111212112221222111221211112221221212112112111111222221211111111111111111111111", "positions_angstrom": [[8.967, 6.445, 8.407], [8.222, 8.2, 13.307], [1.27, 3.346, 12.11], [5.083, 6.757, 9.956], [9.405, 0.626, 8.293], [6.072, 7.167, 12.398], [9.15, 4.768, 10.427], [9.169, 3.607, 6.538], [5.308, 5.463, 5.58], [5.114, 3.01, 13.452], [4.084, 7.593, 16.079], [7.667, 7.143, 12.163], [3.64, 7.767, 11.87], [7.286, 8.563, 8.171], [1.901, 3.538, 7.82], [0.836, 0.253, 12.108], [8.545, 0.431, 10.794], [2.011, 4.332, 9.215], [9.633, 10.422, 9.72], [2.894, 9.404, 9.891], [4.008, 9.13, 7.66], [3.586, 4.74, 9.37], [6.119, 5.39, 8.012], [0.86, 5.498, 9.08], [4.586, 10.349, 11.618], [7.709, 0.593, 13.24], [3.455, 10.267, 8.655], [4.54, 5.131, 11.932], [3.349, 9.301, 11.439], [6.698, 5.622, 6.46], [3.082, 10.198, 5.498], [0.502, 0.211, 10.523], [2.336, 0.606, 7.832], [7.755, 1.403, 11.845], [7.866, 4.524, 6.113], [1.009, 1.804, 12.508], [9.377, 0.523, 6.666], [7.292, 7.122, 6.104], [1.704, 3.716, 6.218], [3.676, 7.601, 5.364], [1.979, 0.696, 6.237], [2.144, 9.854, 12.325], [2.591, 3.811, 12.91], [3.804, 6.419, 7.544], [4.608, 0.813, 9.178], [5.03, 3.194, 15.074], [4.027, 2.504, 11.172], [8.884, 2.026, 6.214], [8.414, 7.812, 9.081], [9.402, 3.874, 8.123], [4.685, 5.792, 8.735], [0.396, 0.261, 6.089], [1.528, 3.471, 10.503], [10.516, 4.263, 12.572], [2.661, 4.949, 5.655], [9.754, 5.168, 9.028], [0.123, 4.007, 5.856], [8.358, 2.9, 12.098], [4.106, 3.632, 12.351], [4.498, 4.694, 15.278], [7.915, 7.501, 10.608], [7.172, 8.71, 6.537], [9.012, 4.371, 11.964], [2.323, 10.179, 14.904], [8.358, 9.813, 6.168], [4.127, 9.036, 6.043], [3.829, 6.07, 5.961], [2.122, 2.226, 5.661], [4.8, 6.675, 11.556], [4.902, 1.199, 10.748], [5.762, 9.239, 5.871], [9.626, 8.843, 9.358], [9.008, 6.274, 14.924], [7.291, 0.693, 15.757], [0.522, 1.121, 16.433], [3.886, 9.203, 21.932], [0.384, 5.322, 23.412], [2.133, 1.366, 23.036], [3.666, 8.275, 18.216], [7.381, 3.959, 21.942], [5.538, 5.68, 19.242], [2.134, 6.618, 23.04], [9.124, 5.369, 21.46], [7.386, 7.767, 23.467], [9.121, 0.118, 21.449], [0.383, 7.764, 23.463], [3.924, 9.762, 19.777], [0.383, 3.956, 21.938], [7.316, 9.384, 19.75], [0.52, 4.158, 19.761], [3.934, 5.324, 17.878], [5.636, 8.088, 21.651], [1.476, 4.658, 17.405], [2.132, 5.368, 21.457], [0.436, 6.719, 19.645], [0.427, 8.196, 18.235], [7.381, 2.514, 23.465], [7.383, 9.205, 21.932], [9.13, 2.842, 21.648], [9.277, 5.474, 19.383], [9.132, 8.088, 21.648], [0.382, 9.204, 21.934], [7.378, 0.072, 23.406], [6.367, 4.615, 17.629], [7.643, 8.115, 17.92], [0.327, 9.528, 19.873], [9.129, 1.368, 23.034], [5.632, 2.842, 21.651], [1.918, 0.449, 19.408], [5.635, 5.371, 21.459], [5.285, 2.17, 18.525], [3.888, 4.073, 19.846], [0.416, 2.927, 17.661], [6.391, 2.59, 15.733], [3.885, 0.069, 23.405], [2.135, 2.839, 21.646], [0.384, 2.512, 23.458], [8.99, 0.3, 19.344], [5.63, 0.119, 21.447], [3.884, 7.763, 23.463], [7.287, 4.15, 19.849], [2.134, 8.089, 21.648], [9.103, 3.913, 18.102], [5.635, 6.618, 23.045], [8.85, 10.053, 15.173], [3.109, 5.804, 16.154], [5.631, 1.365, 23.035], [7.398, 1.502, 19.581], [2.544, 2.134, 18.507], [0.375, 0.071, 23.405], [5.75, 0.249, 19.156], [5.469, -0.014, 14.93], [2.22, 5.492, 19.285], [9.239, 9.344, 17.95], [1.982, 9.554, 18.014], [7.544, 6.636, 19.301], [7.38, 5.322, 23.422], [9.132, 6.619, 23.044], [3.88, 2.511, 23.465], [3.884, 3.955, 21.939], [2.13, 0.116, 21.452], [3.813, 6.925, 19.758], [3.883, 5.321, 23.414], [7.056, 7.721, 15.915], [8.156, 5.624, 12.531], [1.394, 6.006, 15.074], [3.896, 2.876, 18.808], [0.113, 1.461, 19.121], [3.815, 2.196, 15.631], [10.325, 5.538, 15.921], [7.212, 3.069, 18.177], [6.396, 1.654, 11.027], [5.629, 7.583, 17.989], [8.08, 7.472, 14.769], [4.325, 10.231, 17.419], [0.426, 8.569, 16.107], [2.101, 7.056, 17.747], [9.508, 6.664, 17.542], [10.306, 10.138, 13.224], [8.311, 1.711, 17.216], [8.69, 9.855, 13.553], [0.39, 10.176, 15.321], [3.877, 0.325, 15.721], [6.79, 10.126, 17.416], [10.224, 3.719, 15.801], [5.592, 7.554, 16.355]]}, "run_times": ["melt and quench of 2 cells with the learned potential PET-MAD, 64 runs (166 atoms): 3,505 to 8,430 s each on 4 vCPUs (AMD EPYC).", "r²SCAN relaxation, 128 runs (166 atoms): 115 to 928 s each on 16 vCPUs (AMD EPYC, Intel Xeon).", "HSE06 single point, 4 runs (166 atoms): 408 to 660 s each on 16 vCPUs (AMD EPYC, Intel Xeon)."]}